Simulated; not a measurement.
{"formula": "CaFeO3", "space_group": "Pnma", "property": "surface energy and work function", "of": {"face": "(0 1 0)", "terminations": ["O, with Fe at 0.25 Å beneath it as cut", "CaO, with O at 1.62 Å beneath it as cut"]}, "method": {"name": "r²SCAN on a slab", "program": "dft", "known_error": "In our r²SCAN tests on four faces of Fe and Ni, work functions were 0.25 to 1.0 eV too low, and Fe's mean surface energy matched measurement; other magnets' are untested."}, "notes": ["The slab was started in the crystal's magnetic order, and no other was tried at the face.", "The surface stress is rough: in our test on one face of a metal, it went from 0.8 to 1.9 N/m with the mesh and the thickness.", "The moments are sizes, for each element's outermost atoms, however deep those lie. Each is within a sphere whose radius is about 0.4 of its atom's shortest bond, so a change in that bond at the face changes the value by that alone.", "The cut breaks 21.3 Ca–O (2.37 to 2.60 Å) and 7.1 Fe–O (1.90 Å) bonds per nm², for the two new faces together.", "The slab's two sides differ, so its energy and stress are their means, and any pair of numbers is in the order of the terminations.", "The slab's atoms weren't shaken in DFT, so any distortion that orders the orbitals at the face may have been missed. In our tests with a U on six faces whose ions have a choice of orbitals, shaking lowered two surface energies, by 12 and 23%.", "The slab is bare and stoichiometric. A learned potential (PET-OMat) chose its cut and starting positions, from which r²SCAN relaxed it, with its middle held. A reconstruction may have been missed, and no other thickness was tried.", "The remaining notes are on the crystal's structure and ground state.", "The measured crystal that matches it was made under high pressure, and may be only metastable at normal pressure.", "A non-collinear magnetic order, of which none was calculated, may be lower.", "Without a U, r²SCAN can turn an insulating oxide or halide with moments into a metal.", "r²SCAN can give a metal moments that are too large, or that the real one lacks, and can choose the wrong order."], "caution": "Some of these results are doubtful; see the notes after them.", "values": {"mean_surface_energy_J_per_m2": 1.21, "work_function_eV": [5.78, 3.23], "mean_tensile_surface_stress_averaged_over_directions_N_per_m": 2.1, "outer_atoms_move_out_from_slab_middle_A": [{"O": -0.08}, {"Ca": -0.24, "O": 0.01}], "moment_within_spheres_of_topmost_atoms_μB": [{"Fe": 3.18}, {"Fe": 3.08}], "their_moment_within_spheres_in_the_crystal_μB": [{"Fe": 3.15}, {"Fe": 3.15}]}, "structure": {"cell": {"a": 5.323, "b": 7.482, "c": 5.287}, "sites": [["Ca", "4c", 0.0361, 0.25, 0.4933], ["Fe", "4a", 0, 0, 0], ["O", "4c", 0.4895, 0.25, 0.564], ["O", "8d", 0.2153, 0.5335, 0.7152]], "relaxed_in": "r²SCAN", "starting_structure": "a measured one from the Crystallography Open Database", "slab": {"atoms": 40, "thickness_A": 15.0, "surface_cell": {"a": 5.29, "b": 5.32, "gamma": 90.0}}}, "ground_state": {"method": "r²SCAN", "program": "dft", "energy_above_hull_meV_per_atom": 0, "magnetic_order": "ferromagnetic", "kind_of_order_is_decided_in_this_method": false}, "notes_on_the_results": {"notes": ["In r²SCAN+U (U = 2.5 eV on Fe) the crystal is a metal. Here it's relaxed and cut without the U, which our slabs keep only for closed shells, or for magnets with a clear gap. The slab's d or f electrons may still have settled in other orbitals than the crystal's, which isn't checked directly.", "The remaining notes are on the crystal's structure and ground state.", "Learned potentials relaxed some other structures of this formula and put them higher, and DFT didn't calculate them, so one may still be lower.", "The magnetic order is undecided, since the lowest states are too close to rank with confidence."]}, "run_times": {"this_property": ["The learned potential PET-OMat, first guess at the structure, which DFT may not use (20 atoms): 9 s on 4 vCPUs (AMD EPYC).", "The learned potential PET-OMat, screening and relaxations of candidate slabs, 5 runs: from 87 s to 2.9 min (both of those: at most 96 atoms, 1 face) on 16 vCPUs, summing to 11 min.", "r²SCAN relaxation in a fixed cell (40 atoms, 35 k-points, spin-polarised, cell with vacuum, 6 steps): 72 s on 16 vCPUs (AMD EPYC 9R45).", "r²SCAN single point, 4 runs (spin-polarised): from 1.9 min (20 atoms, 1,144 k-points) to 6.2 min (40 atoms, 88 k-points, cell with vacuum) on 4 vCPUs, summing to 13 min.", "r²SCAN relaxation in a fixed cell, 2 runs (40 atoms, spin-polarised, cell with vacuum, 6 steps): 1.9 min (35 k-points) and 1.9 min (49 k-points) on 16 vCPUs (AMD EPYC).", "r²SCAN single point, 2 runs (40 atoms, spin-polarised, cell with vacuum): 2.1 min (88 k-points) and 2.3 min (121 k-points) on 16 vCPUs (AMD EPYC).", "Together these used 6.2 vCPU-hours.", "These runs were for 3 cuts of its faces together."]}}